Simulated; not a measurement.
{"formula": "Sc5Mg2Ir2Au", "space_group": "P4/mbm", "property": "optical response and colour of a metal", "method": {"name": "r²SCAN", "program": "dft", "known_error": "In our tests on 21 metals, its reflectance near 633 nm missed the measured one by 4 percentage points in the median, but by 19 to 28 in copper, TiN and AuAl₂, and in an earlier test by 38 in VN."}, "notes": ["The spectrum is that of independent particles, without local fields or spin–orbit coupling. The free electrons' damping isn't calculated, but taken as 0.1 eV. The transitions between bands are smeared by 0.1 eV, and their lifetimes, which would smooth peaks and dips, are left out.", "A reflectance is a flat surface's at normal incidence, and the colour is that of its mirror reflection in daylight. They and ε are means over polarisations. The film is free-standing and has that mean ε, and the sunlight is AM1.5G. The sphere is far smaller than the wavelength, and a value for a range is a mean over photon energy.", "The lowest plasmon is taken as the first energy at which ε₁ rises through zero with an ε₂ under 2, or under 5 if that zero is sharp. The strongest peak of energy loss can lie far higher. Over 8 eV ε₁ often grazes zero, so the plasmon can be many eV wide, and another zero could have counted. Its energy hasn't been tested against measurement."], "values": {"unscreened_plasma_energy_of_free_electrons_eV": 2.62, "least_unscreened_plasma_energy_over_polarisations_eV": 2.09, "polarisation_of_plasmon_and_onset": "along c", "lowest_plasmon_eV": 12.33, "interband_onset_eV": null, "reflectance_percent": {"450 nm": 46, "550 nm": 53, "633 nm": 57, "650 nm": 58}, "permittivity_at_633_nm": {"ε1": -4.8, "ε2": 16}, "interband_ε2": {"0.5 eV": 58, "0.75 eV": 45, "1 eV": 38, "1.25 eV": 30, "1.5 eV": 28, "2 eV": 16, "3 eV": 11, "5 eV": 8.3}, "plasmonic_quality_−ε1/ε2_at_633_nm": 0.3, "colour_CIELAB": {"L*": 78, "a*": 1, "b*": 7, "C*": 7}, "sunlight_absorbed_by_an_opaque_piece_percent": 41, "daylight_through_a_10_nm_film_percent": 31, "width_of_hyperbolic_range_eV": 0.0, "absorption_of_a_small_sphere_in_water_um2_per_um3": {"400 to 700 nm": 20, "700 to 1350 nm": 5.0}, "mean_interband_ε2_from_800_to_2500_nm": 39}, "structure": {"cell": {"a": 10.987, "c": 3.487}, "sites": [["Sc", "2c", 0, 0.5, 0.5], ["Sc", "8j", 0.0726, 0.2014, 0.5], ["Mg", "4g", 0.1741, 0.6741, 0], ["Ir", "4g", 0.3686, 0.8686, 0], ["Au", "2a", 0, 0, 0]], "relaxed_in": "r²SCAN", "starting_structure": "a calculated one from the Alexandria database"}, "ground_state": {"method": "r²SCAN", "program": "dft", "energy_above_hull_meV_per_atom": 86, "magnetic_order": "none"}, "notes_on_the_results": {"notes": ["The free electrons' plasma energy is 2.62 eV (2.1 across c and 3.4 along c). The plasmon is given for light polarised along c, where the crystal conducts best. That polarisation's ε₁ first rises through zero at 2.39 eV, but with an ε₂ of 11 that is too damped to count as a plasmon. The lowest zero that is sharp, or has little loss, is the plasmon at 12.33 eV.", "For light polarised along c, the ε₂ of the transitions between bands is already over 1 at 0.3 eV, the lowest energy that is looked at, so no onset is given. A clear window, in which it stays under 1 just above the plasmon, is looked for only where the plasmon lies under 5 eV.", "The absorption of a small sphere of it in water has no strong, clear peak between 0.5 and 5 eV, but rises to 63 μm² per μm³ by 5 eV. The sphere's plasmon needs ε₁ near −3.5 and a small ε₂.", "From 2.39 eV to 2.84 eV, ε₁ is negative for one polarisation and positive for another, and that is the widest of several such stretches. But to count as hyperbolic it has to be larger in size than ε₂ in both, and no such range is 0.05 eV wide. Within that stretch it comes nearest at 2.60 eV, where ε is −2.0 + 11i across c and 1.6 + 13i along c."]}, "run_times": {"this_property": ["r²SCAN single point with independent-particle optics (20 atoms, 144 k-points, 72-point k-mesh for the optics, 323 bands, k·p interpolation between the k-points): 7.6 min on 4 vCPUs (Intel Xeon)."]}}